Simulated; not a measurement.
{"step": "H in the N vacancy → the vacancy + H on a nearby anion, in a cell of charge +2", "site": "a vacancy of N", "place": "1.5 Å into the amorphous Si₃N₄ from interface 1, the Ga face, (0001), of GaN under Si₃N₄", "stack": "Si₃N₄ on the polar faces of GaN", "series": ["the reactions of one N vacancy (at N240, a vacancy of N) in a stack of Si₃N₄ on the polar faces of GaN, by the reagent", "the step H in the N vacancy → the vacancy + H on a nearby anion, in a cell of charge +2, at the N vacancy of amorphous Si₃N₄ in a stack of Si₃N₄ on the polar faces of GaN, by its depth at interface 1, the Ga face, (0001), of GaN under Si₃N₄", "H in the N vacancy → the vacancy + H on a nearby anion, in a cell of charge +2, at the vacancy that N240 leaves in a stack of Si₃N₄ on the polar faces of Al₀.₂₅Ga₀.₇₅N, and in stacks of the same bonding, by the channel's share of Al"], "model": "The clean cell has 292 atoms and is 11.5 × 11.5 Å in the plane. It repeats 12 Å of GaN and 11 Å of amorphous Si₃N₄, with no vacuum. In the plane the GaN has r²SCAN's lattice constant (a = 3.184 Å). The film is one small network of about 3.0 g/cm³, which stands in for the glass. 10% of its atoms are H, which its band edges and permittivity leave out. Interface 1 has 13 Ga–N bonds to the film. Interface 2 has seven N–Si bonds to the film, with three threefold N atoms left unbonded to it. Both faces' bonding was chosen by counting electrons, to fill every bond and to offset the crystal's polarisation. In r²SCAN the highest filled level, which lies mostly on N in the film, is 0.4 eV over the channel's valence edge. The cell has one twofold N atom, five fourfold N atoms and one fivefold Si atom. The cell is one of 48 networks that were annealed by switching bonds under a model of springs, with 21 H atoms on chosen sorts of site. The learned potential PET-MAD relaxed the lowest, and r²SCAN chose among eight for a low energy, a clean gap, a small field in the channel and a usual density. The cell was aged until 47 anneals and pushes with PET-MAD proposed nothing that r²SCAN put 0.01 eV lower. r²SCAN then relaxed its atoms and its period. A real interface has many local structures, and this is only one.", "method": "Plane-wave PAW DFT in our DFT code, with waves that fade out about a cutoff of 510 eV and end at 561, the one k-point (¼, ¼, ¼) and 0.01 eV of Gaussian smearing. A model of springs sketched routes for this step, with its possible partners and the sides from which they meet. A learned potential followed those, and proposed 4 routes. The meta-GGA r²SCAN took a single point at each one's top, and relaxed the ends of each, with all atoms free in a fixed lattice. It ran a climbing-image nudged elastic band of five inner images on 2 of them, and the one with about the lowest top is given, with a preference for the named bonds and for low ends. The screened hybrid HSE06 then relaxed that route's ends and band again. The values in the double range-separated hybrid HISS are single points on HSE06's structures. A charge's periodic images are removed by this study's own solution of Komsa and Pasquarello's model for layered dielectrics. A band edge is the bulk's in the same functional, lined up by the potential in its layer. Every functional's start, top and end were solved with a search for lower electronic states. This is one step at one site of one model, and another mechanism can be lower. The energies have no vibrations, tunnelling or temperature.", "known_errors": "Against 10 measured activation energies of H₂'s reaction with dangling bonds and of the H's loss, with zero-point terms, HSE06 was 0.35 eV off on average (16% of their size). That missed our marks, but beat predicting no change between like cases. The others' mean misses were: HISS 0.36 eV (17%), r²SCAN 0.39 eV (18%). At the Si and Ge of a channel, its barriers counted from H₂ in the gas were on average 0.33 eV too low (21%), and its energies to free an H atom 0.48 eV too high (18%). Some of the measured barriers count from H₂ dissolved in the oxide, which could move that first error by 0.1 eV (6%) either way. Those are all in Si, SiGe, SiC or SiO₂, and no other material's, passivant's or step's energy was checked. In 162 cases drawn at random, a wider search from another seed found a top over 0.1 eV lower in r²SCAN for 11, by up to 1.05 eV (65% of its barrier). In 124 cases, VASP's r²SCAN barrier on the same structures differed by 0.01 eV on average (0.9%).", "conventions": "The reaction energy is the end's less the start's. Each is this route's own local minimum, with the reactants or the products side by side, and their lowest form can lie well under it. Atoms keep their numbers in the clean stack, but for added ones and the site's own H, which follow those, and z runs across the layers. Each near atom is given in one periodic image, so a bond may cross the cell's edge. An IAO charge is an atom's charge in our DFT code's intrinsic atomic orbitals. This thin cell's gap is wider than the bulk's, so it can hold a carrier on atoms that it would leave in a thick layer.", "bonds_in_HSE06": {"broken": ["Si218–N290", "Si229–H293"], "formed": ["Si218–Si229", "N291–H293"]}, "barrier_eV": {"HSE06": 1.51, "HISS": 1.65, "r²SCAN": 1.37}, "reverse_barrier_eV": {"HSE06": 2.31, "HISS": 2.53, "r²SCAN": 2.14}, "reaction_energy_eV": {"HSE06": -0.8, "HISS": -0.88, "r²SCAN": -0.77}, "agreement_of_the_functionals": {"spread_of_the_barrier": "0.28 eV, or 19% of HSE06's barrier", "all_give_the_reaction_energy_one_sign": true}, "paths": {"HSE06": {"distance_along_it_angstrom": [0.0, 1.21, 2.34, 4.25, 5.41, 6.49, 8.07], "uncorrected_energy_eV": [0.0, 0.25, 1.53, 0.29, 0.29, 0.29, -0.83], "lengths_angstrom": {"Si218–Si229": [3.69, 3.22, 2.84, 2.43, 2.43, 2.43, 2.44], "Si218–N290": [2.04, 3.01, 3.33, 3.59, 3.59, 3.58, 3.55], "Si229–H293": [1.48, 1.49, 1.76, 2.97, 3.38, 3.02, 2.41], "N291–H293": [2.73, 2.68, 2.45, 2.26, 2.79, 2.17, 1.02]}}, "r²SCAN": {"distance_along_it_angstrom": [0.0, 1.15, 2.32, 3.39, 4.61, 5.64, 6.72], "uncorrected_energy_eV": [0.0, 0.19, 1.39, 0.56, 0.32, 0.33, -0.79], "lengths_angstrom": {"Si218–Si229": [3.67, 3.23, 2.84, 2.45, 2.44, 2.42, 2.44], "Si218–N290": [2.07, 3.0, 3.33, 3.59, 3.58, 3.56, 3.54], "Si229–H293": [1.48, 1.49, 1.75, 2.43, 3.0, 2.68, 2.41], "N291–H293": [2.73, 2.69, 2.43, 2.42, 2.24, 1.58, 1.02]}}}, "hydrogen's_vibrations_in_r²SCAN": {"moving_atoms_with_all_others_held": ["H293"], "harmonic_modes_per_cm": {"start": [690, 747, 2184], "top": ["693i", 901, 1238], "end": [915, 1013, 3285]}, "zero_point_energy_to_add_eV": {"barrier": {"H": -0.092, "D": -0.065}, "reverse_barrier": {"H": -0.191, "D": -0.135}, "reaction_energy": {"H": 0.099, "D": 0.07}}}, "rates": {"about": "Estimates as (kT/h) exp(−barrier/kT), with any zero-point term above, and with no entropy or tunnelling. They are for atoms that already lie as at that end, so the supply of a reactant isn't in them. A barrier under 0.15 eV has none, nor has a path with no top between its ends, or an end that is held or that lies over a dip. The isotope ratio is from the harmonic partition functions of the modes above. An error of 0.1 eV is a factor of 18 at 125 °C, and of 6 at 400 °C.", "forward at 125 °C": {"log10_per_second": {"HSE06": -5.0, "HISS": -6.8, "r²SCAN": -3.3}, "spread_in_decades": 3.5, "rate_over_that_with_D_for_every_moving_H": 2.4}, "forward at 400 °C": {"log10_per_second": {"HSE06": 2.5, "HISS": 1.5, "r²SCAN": 3.6}, "spread_in_decades": 2.1, "rate_over_that_with_D_for_every_moving_H": 1.8}, "reverse at 125 °C": {"log10_per_second": {"HSE06": -13.9, "HISS": -16.7, "r²SCAN": -11.8}, "spread_in_decades": 4.9, "rate_over_that_with_D_for_every_moving_H": 5.2}, "reverse at 400 °C": {"log10_per_second": {"HSE06": -2.7, "HISS": -4.4, "r²SCAN": -1.4}, "spread_in_decades": 3.0, "rate_over_that_with_D_for_every_moving_H": 2.7}}, "electrons_in_HSE06": {"gap of GaN, eV": 3.21, "start": {"iao_charges": {"H293": -0.14, "Si229": 1.28, "Si218": 1.44, "Ga142": 0.92, "N291": -1.1}}, "top": {"iao_charges": {"H293": 0.02, "Si229": 1.04, "Si218": 1.37, "Ga142": 0.93, "N291": -1.11}, "localised orbitals over the valence edge of GaN": [{"eV": 2.46, "spin": "both", "filling": 0.0, "largest_shares": {"Si218": 0.17, "H293": 0.12, "Ga137": 0.1, "Si229": 0.1}}]}, "end": {"iao_charges": {"H293": 0.32, "Si229": 0.98, "Si218": 1.21, "Ga142": 0.92, "N291": -0.89}, "localised orbitals over the valence edge of GaN": [{"eV": 3.14, "spin": "both", "filling": 0.0, "largest_shares": {"Ga142": 0.25, "Si229": 0.13, "Si218": 0.05, "N126": 0.05}}]}}, "ends_in_HSE06": {"start": [{"atom": "H293", "bonds_angstrom": {"Si229": 1.477}}, {"atom": "Si229", "bonds_angstrom": {"H293": 1.477, "N291": 1.699, "N242": 1.737, "N285": 1.743}, "bond_angles_degrees": [92.0, 93.0, 103.7, 118.6, 120.3, 123.2]}, {"atom": "Si218", "bonds_angstrom": {"N276": 1.699, "N269": 1.717, "N153": 1.851, "N290": 2.042}, "bond_angles_degrees": [78.0, 104.8, 111.9, 116.2, 118.3, 120.0]}, {"atom": "Ga142", "bonds_angstrom": {"N121": 1.867, "N135": 1.885, "N126": 1.886}, "bond_angles_degrees": [116.8, 118.1, 120.3]}, {"atom": "N291", "bonds_angstrom": {"Si229": 1.699, "Si203": 1.726, "Si194": 1.819}, "bond_angles_degrees": [88.0, 116.0, 125.4]}], "end": [{"atom": "H293", "bonds_angstrom": {"N291": 1.02}}, {"atom": "Si229", "bonds_angstrom": {"N285": 1.747, "N242": 1.772, "N291": 1.8, "Si218": 2.44}, "bond_angles_degrees": [88.5, 90.9, 95.3, 95.4, 130.8, 138.9]}, {"atom": "Si218", "bonds_angstrom": {"N276": 1.715, "N269": 1.728, "N153": 1.852, "Si229": 2.44}, "bond_angles_degrees": [92.0, 106.5, 106.8, 113.6, 113.6, 122.6]}, {"atom": "Ga142", "bonds_angstrom": {"N121": 1.868, "N126": 1.879, "N135": 1.879}, "bond_angles_degrees": [117.2, 118.2, 121.0]}, {"atom": "N291", "bonds_angstrom": {"H293": 1.02, "Si203": 1.8, "Si229": 1.8, "Si194": 2.002}, "bond_angles_degrees": [87.2, 110.2, 111.3, 111.5, 114.4, 120.7]}]}, "near_atoms_in_HSE06_angstrom": {"start": {"H293": [-0.71, -0.76, 0.08], "H160": [0.9, 1.84, -0.5], "Si229": [-1.22, -0.17, 1.34], "H154": [1.87, -0.98, 0.41], "N291": [-1.0, 1.5, 1.6], "Si218": [0.79, -3.18, 0.6], "N153": [1.9, -1.87, -0.09], "Ga142": [-1.41, -0.44, -2.5], "Si203": [0.47, 1.96, 2.38], "N241": [2.09, 1.25, 2.01], "N285": [-0.82, -0.88, 2.88], "N126": [-0.07, -1.74, -2.73], "N242": [-2.91, -0.1, 1.74], "H159": [-2.36, 2.3, -0.56], "N276": [-0.71, -3.45, -0.15], "Si194": [-2.65, 1.53, 2.36], "H186": [-2.15, 3.42, 0.53], "Si205": [0.42, -1.66, 3.67], "N281": [0.8, 3.52, 1.93], "Si197": [-2.45, -0.56, 3.37], "N181": [-0.01, 2.15, 4.0], "H182": [-0.55, 1.41, 4.42], "N185": [-2.04, 4.14, 1.25], "Si193": [-0.44, 4.66, 1.39], "N277": [-2.67, 1.03, 4.07], "N290": [2.36, -4.28, -0.09]}, "top, those over 0.1 Å from the start": {"H293": [0.0, 0.0, 0.0], "H160": [0.47, 0.82, -0.59], "Si229": [-1.06, -0.13, 1.4], "H154": [2.09, -1.01, 0.29], "Si218": [0.37, -2.49, 0.76], "N285": [-0.79, -0.69, 3.05], "N242": [-2.81, -0.1, 1.71], "N276": [-0.81, -3.28, -0.14], "Si205": [0.42, -1.53, 3.8], "N290": [2.81, -4.52, -0.27]}, "end, those over 0.1 Å from the start": {"H293": [-0.89, 1.86, 0.58], "Si229": [-1.04, -0.37, 1.49], "H154": [2.09, -0.97, 0.29], "N291": [-0.89, 1.43, 1.51], "Si218": [0.24, -2.32, 0.79], "Si203": [0.57, 1.95, 2.43], "N285": [-0.75, -0.57, 3.2], "N242": [-2.78, -0.17, 1.79], "N276": [-0.81, -3.3, -0.13], "H186": [-2.16, 3.51, 0.47], "Si205": [0.44, -1.53, 3.85], "Si197": [-2.44, -0.51, 3.48], "H182": [-0.43, 1.36, 4.48], "N277": [-2.75, 1.1, 4.06], "N290": [2.81, -4.52, -0.28]}}, "other_routes_in_r²SCAN": ["Its top lies 0.56 eV over the given one's."], "run_times": ["r²SCAN relaxation in our DFT code (292 atoms): 60 s on 16 vCPUs (AMD EPYC).", "r²SCAN single point with a search for lower states in our DFT code, 4 runs (292 atoms): 124 to 212 s each on 16 vCPUs (AMD EPYC, Intel Xeon).", "sketches of the reaction's routes from a model of springs, 2 runs: 5 to 6 s each on 2 vCPUs (AMD EPYC).", "searches for saddles and their ends with a learned potential, and not DFT, 2 runs (292 atoms): 36 to 43 s each on one shared H100.", "r²SCAN single point in our DFT code, 14 runs (292 atoms): 49 to 204 s each on 16 vCPUs (AMD EPYC, AMD EPYC 9755, Intel Xeon, Intel Xeon Platinum 8488C).", "r²SCAN relaxation of a reaction's end in our DFT code, 26 runs (292 atoms): 99 to 390 s each on 16 vCPUs (AMD EPYC, AMD EPYC 9755, Intel Xeon, Intel Xeon 6975P-C).", "r²SCAN elastic band in our DFT code, 5 runs (292 atoms): 2,072 to 5,564 s each on 16 vCPUs (Intel Xeon).", "HSE06 relaxation in our DFT code (292 atoms): 520 s on 16 vCPUs (AMD EPYC).", "HSE06 single point with a search for lower states in our DFT code (292 atoms): 599 s on 32 vCPUs (AMD EPYC).", "HSE06 relaxation of a reaction's end in our DFT code, 2 runs (292 atoms): 322 to 1,238 s each on 16 vCPUs (AMD EPYC, Intel Xeon).", "HSE06 elastic band in our DFT code (292 atoms): 4,063 s on 32 vCPUs (AMD EPYC).", "HSE06 single point with a search for lower states in our DFT code, 3 runs (292 atoms): 38 to 39 s each on one H100.", "HISS single point with a search for lower states in our DFT code, 3 runs (292 atoms): 54 to 58 s each on one H100.", "HISS single point with a search for lower states in our DFT code (292 atoms): 620 s on 32 vCPUs (AMD EPYC).", "r²SCAN displacements of hydrogen in our DFT code, 3 runs (292 atoms): 345 to 470 s each on 16 vCPUs (AMD EPYC, Intel Xeon).", "search of the reaction's routes with the learned potential PET-MAD (292 atoms): 1,401 s on 16 vCPUs (AMD EPYC)."]}